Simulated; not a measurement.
{"formula": "Nb3Ir", "space_group": "Pm-3n", "property": "phonon-limited electrical resistivity", "method": {"name": "Harmonic phonons and their coupling to the electrons by linear response in r²SCAN, without spin–orbit coupling, and then the Boltzmann equation, whose result our own script scales to the converged plasma energy", "program": "dft", "known_error": "In our tests it gave 0.35 to 1.6 times the measured resistivities of 37 compounds, and typically 0.85 times."}, "notes": ["The mesh of phonons stands for a supercell 15 Å wide. The electrons' smearing of 0.4 eV, with which the phonons were calculated, can hide a weak charge-density wave. For the sums over the Fermi surface, the phonons and their coupling were interpolated onto a much denser mesh.", "The wire is a square one along an edge of the cubic cell, whose walls scatter every electron diffusely. Wires in other directions may differ: in our two tests on cubic metals, they gave up to 7% more in NiAl, and about twice as much in ReO₃.", "Spin–orbit coupling is left out, which may matter with Ir.", "In our tests on 20 superconductors, λ in r²SCAN was typically 1.5 times the value inferred from experiment."], "caution": "Some of these results are doubtful; see the notes after them.", "structure": {"cell": {"a": 5.149}, "sites": [["Nb", "6c", 0.25, 0, 0.5], ["Ir", "2a", 0, 0, 0]], "relaxed_in": "r²SCAN", "starting_structure": "a measured one from the Crystallography Open Database"}, "values": {"resistivity_300K_microohm_cm": 30, "resistivity_rise_300K_percent_per_K": 0.37, "resistivity_77K_microohm_cm": 4.3, "resistivity_of_8nm_wire_along_best_of_three_axes_300K_microohm_cm": 43, "current_weighted_mean_free_path_300K_nm": 5.4, "drude_lifetime_300K_fs": 9.4, "electronic_thermal_conductivity_by_wiedemann_franz_300K_W_per_m_K": 24, "plasma_energy_eV": 4.2, "root_mean_square_fermi_speed_1e6_m_per_s": 0.46, "states_of_both_spins_at_fermi_level_per_eV_per_atom": 0.54, "electron_phonon_coupling_lambda": 0.48, "transport_electron_phonon_coupling": 0.49, "phonon_energy_below_which_half_of_the_transport_coupling_lies_meV": 18, "phonon_energy_below_which_half_of_the_resistivity_at_77K_lies_meV": 17}, "ground_state": {"method": "r²SCAN", "program": "dft", "energy_above_hull_meV_per_atom": 0, "magnetic_order": "none"}, "notes_on_the_results": {"notes": ["A separate calculation in PBEsol, with spin–orbit coupling, gave 52 μΩ cm at 300 K, so either value may be well off.", "In μΩ cm, the resistivity is 1207 times the transport coupling, λ_tr, over the square of the plasma energy in eV, times 0.95 for how fully 300 K excites the phonons, and times 0.93 for the rest: the current favours the states that scatter least, and the bands change within kT of the Fermi level. The rise with temperature and the value at 77 K are by Ziman's formula, which at 77 K lay 10 to 80% above the full Boltzmann equation in our tests.", "The mean free path isn't scaled to the converged plasma energy, and its convergence with the mesh for the Fermi surface wasn't checked. With an eighth of the points on the mesh for the Fermi surface, the resistivity comes out 2% lower, and the wire's differs by 1%. The full mesh's density of states is within 3% of the converged one. The phonons' own mesh wasn't refined. The phonons were calculated directly at none of the wavevectors that would double the primitive cell, so an instability there could be missed."]}, "run_times": {"this_property": ["r²SCAN single point, 2 runs (8 atoms): 5 s (5×5×5 k-mesh) and 8 s (686 k-points) on 4 vCPUs (AMD EPYC).", "r²SCAN relaxation (8 atoms, 7×7×7 k-mesh, 2 steps): 7 s on 4 vCPUs (AMD EPYC).", "r²SCAN DFPT electron–phonon coupling with its ground state, Boltzmann resistivity and Eliashberg equations (8 atoms, 6×6×6 k-mesh, 3×3×3 q-mesh, 16×16×16 fine k- and q-mesh): 4.6 min on 60 vCPUs (Intel Xeon).", "Together these used 4.6 vCPU-hours."]}}